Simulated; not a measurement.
{"formula": "Ca3Rh2Bi3", "space_group": "Cmcm", "property": "optical response and colour of a metal", "method": {"name": "r²SCAN+rVV10", "program": "dft", "known_error": "In our tests on 21 metals, its reflectance near 633 nm missed the measured one by 4 percentage points in the median, but by 19 to 28 in copper, TiN and AuAl₂, and in an earlier test by 38 in VN."}, "notes": ["The spectrum is that of independent particles, without local fields or spin–orbit coupling. The free electrons' damping isn't calculated, but taken as 0.1 eV. The transitions between bands are smeared by 0.1 eV, and their lifetimes, which would smooth peaks and dips, are left out.", "A reflectance is a flat surface's at normal incidence, and the colour is that of its mirror reflection in daylight. They and ε are means over polarisations. The film is free-standing and has that mean ε, and the sunlight is AM1.5G. The sphere is far smaller than the wavelength, and a value for a range is a mean over photon energy.", "The lowest plasmon is taken as the first energy at which ε₁ rises through zero with an ε₂ under 2, or under 5 if that zero is sharp. The strongest peak of energy loss can lie far higher. Over 8 eV ε₁ often grazes zero, so the plasmon can be many eV wide, and another zero could have counted. Its energy hasn't been tested against measurement."], "structure": {"cell": {"a": 4.655, "b": 11.233, "c": 15.376}, "sites": [["Ca", "4c", 0, 0.1476, 0.25], ["Ca", "8f", 0, 0.4231, 0.1105], ["Rh", "8f", 0, 0.2926, 0.6037], ["Bi", "4c", 0, 0.8494, 0.25], ["Bi", "8f", 0, 0.1344, 0.0365]], "relaxed_in": "r²SCAN+rVV10", "starting_structure": "a calculated one from the Alexandria database"}, "values": {"unscreened_plasma_energy_of_free_electrons_eV": 3.02, "least_unscreened_plasma_energy_over_polarisations_eV": 2.39, "polarisation_of_plasmon_and_onset": "along a", "lowest_plasmon_eV": 12.82, "interband_onset_eV": null, "reflectance_percent": {"450 nm": 37, "550 nm": 42, "633 nm": 47, "650 nm": 48}, "permittivity_at_633_nm": {"ε1": 0.58, "ε2": 14}, "interband_ε2": {"0.5 eV": 36, "0.75 eV": 25, "1 eV": 16, "1.25 eV": 13, "1.5 eV": 15, "2 eV": 14, "3 eV": 9.8, "5 eV": 7.4}, "colour_CIELAB": {"L*": 71, "a*": 4, "b*": 6, "C*": 7}, "sunlight_absorbed_by_an_opaque_piece_percent": 53, "daylight_through_a_10_nm_film_percent": 37, "width_of_hyperbolic_range_eV": 0.0, "absorption_of_a_small_sphere_in_water_um2_per_um3": {"400 to 700 nm": 19, "700 to 1350 nm": 7.8}, "mean_interband_ε2_from_800_to_2500_nm": 19}, "ground_state": {"method": "r²SCAN+rVV10", "program": "dft", "energy_above_hull_meV_per_atom": 40, "magnetic_order": "none"}, "notes_on_the_results": {"notes": ["The free electrons' plasma energy is 3.02 eV (4.0 along a, 2.4 along b and 2.4 along c). The plasmon is given for light polarised along a, where the crystal conducts best. That polarisation's ε₁ first rises through zero at 1.56 eV, but with an ε₂ of 11 that is too damped to count as a plasmon. The lowest zero that is sharp, or has little loss, is the plasmon at 12.82 eV.", "For light polarised along a, the ε₂ of the transitions between bands is already over 1 at 0.3 eV, the lowest energy that is looked at, so no onset is given. A clear window, in which it stays under 1 just above the plasmon, is looked for only where the plasmon lies under 5 eV.", "At 633 nm, by axis, ε is 1.7 + 12i along a, 1.7 + 15i along b and −1.8 + 16i along c. Depending on the polarisation, it reflects 43% along a, 47% along b and 52% along c, a contrast of 9 points.", "The absorption of a small sphere of it in water has no strong, clear peak between 0.5 and 5 eV, but rises to 60 μm² per μm³ by 5 eV. The sphere's plasmon needs ε₁ near −3.5 and a small ε₂.", "From 4.28 eV to 6.06 eV, ε₁ is negative for one polarisation and positive for another, and that is the widest of several such stretches. But to count as hyperbolic it has to be larger in size than ε₂ in both, and no such range is 0.05 eV wide. Within that stretch it comes nearest at 4.94 eV, where ε is 0.91 + 8.5i along a, −0.88 + 8.0i along b and −0.16 + 6.3i along c."]}, "run_times": {"this_property": ["r²SCAN+rVV10 single point with independent-particle optics (16 atoms, 160 k-points, 161 empty bands, k·p interpolation between the k-points): 7.1 min on one H100 GPU."]}}